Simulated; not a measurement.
{"formula": "KGaH4", "space_group": "Pnma", "property": "point defect", "of": {"defect": "Sn on Ga's site"}, "method": {"name": "HSE06 supercell at one k-point, with the atoms held where r²SCAN left them after a search in PBEsol, and corrected for its size", "program": "VASP 6.6.1, with our DFT code for the band gap and the permittivities, and pydefect 0.10.1 for the correction"}, "notes": ["Charges from +1 to −1 were calculated, in a supercell of 96 atoms whose images lie 11.5 Å apart. There, at one mean-value k-point, away from Γ, VASP relaxed ten defect structures with PBEsol, and then, with r²SCAN, the best at each charge that the defect held. A relaxation stops, often at its first step in the second functional, once it is predicted to gain under 4 meV more in the first or 8 meV in the second, and that gain is counted. One that runs out of steps may have up to 50 meV left. The size correction (after Kumagai and Oba) uses a static permittivity of 6.0 to 8.2 by axis.", "Only the nearest neighbours are listed, so longer bonds may be left out.", "The remaining notes are on the crystal's structure and ground state.", "The gap in r²SCAN is typically 20 to 30% too narrow, by our tests."], "caution": "Some of these results are doubtful; see the notes after them.", "structure": {"cell": {"a": 8.944, "b": 5.511, "c": 7.213}, "sites": [["K", "4c", 0.1793, 0.25, 0.1651], ["Ga", "4c", 0.0668, 0.25, 0.6905], ["H", "4c", 0.1998, 0.25, 0.546], ["H", "4c", 0.4078, 0.25, 0.904], ["H", "8d", 0.0835, 0.0175, 0.8198]], "relaxed_in": "r²SCAN", "starting_structure": "a measured one, of the deuterated compound, from the Crystallography Open Database"}, "values": {"host_band_gap_eV": 6.24, "stable_charges": [1, -1], "transition_levels": [{"charges": "+1/-1", "above_valence_band_eV": 4.1, "below_conduction_band_eV": 2.14}]}, "ground_state": {"method": "r²SCAN", "program": "our DFT code", "energy_above_hull_meV_per_atom": 0, "magnetic_order": "none"}, "notes_on_the_results": {"notes": ["VASP then ran HSE06 on three of the defect's structures and on the perfect cell, with the atoms held. Those are the states that were stable in r²SCAN or might become so, and the hybrid hasn't tested any other charge. The valence-band top is the perfect cell's highest level, moved by r²SCAN's step from its k-point to the true top, and the gap of 6.2 eV is HSE06's by our DFT code.", "As the Fermi level rises through the gap, the defect's charge goes from +1 to −1. (+1/−1) lies 4.10 eV above the valence-band top and 2.14 eV below the conduction-band bottom. It takes more than one electron at once (negative U), and there the charge 0 lies 0.14 eV higher.", "Counting from the valence-band top, the study from r²SCAN's energies, in the same gap, has (+1/−1) at 4.00 eV.", "At a charge of +1, it has 4 H at 1.72 Å, where Ga had 4 H at 1.59 Å. At a charge of −1, it has 4 H at 1.80 to 2.14 Å, where Ga had 4 H at 1.59 Å, and lies 0.5 Å off the site, and one H atom has moved 1.2 Å off its site.", "HSE06 often makes so wide a gap too narrow, by a few tenths of an eV or, in the widest, by over 2 eV, so levels may lie further from one edge or both than is given, and one just inside the true gap may be missed.", "The remaining notes are on the crystal's structure and ground state.", "An estimate puts this formula's other structure higher. It rests on a stored DFT result in ABINIT's r²SCAN, shifted by a fit to the scale of our DFT code's r²SCAN. Only the shift depends on a structure that a learned potential relaxed."], "on_the_method": {"known_error": "Twenty donors' levels were 0.13 eV from measured ones on average, but the eight deeper than 0.1 eV were 0.3 off and the worst 1.2."}}, "run_times": {"this_property": ["Our DFT code, r²SCAN single point (24 atoms, 36 k-points): 10 s on 4 vCPUs (AMD EPYC).", "Our DFT code, HSE06 single point with band energies (24 atoms, 16 k-points, bands at 5 k-points): 77 s on 16 vCPUs (AMD EPYC).", "Our DFT code, r²SCAN single point with band energies (24 atoms, 64 k-points, bands at 4 k-points): 13 s on 4 vCPUs (AMD EPYC).", "Our DFT code, r²SCAN DFPT Γ-point phonons, permittivity and Born charges with their ground state (24 atoms, 36 k-points, further k-points of its own for the field's response): 31 s on 16 vCPUs (AMD EPYC).", "pydefect, finite-size charge corrections, 11 runs: 2 to 3 s each on 4 vCPUs, summing to 24 s.", "Its runs, timed or not, include those on the perfect crystal, and the semilocal search for the defect's structures."]}}